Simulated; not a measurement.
{"material": "monolayer Sb₂Te₃ on Ag(111)", "family": "contacts to monolayer semiconductors", "design": {"channel": "Sb2Te3", "contact": "Ag", "face": null}, "system": "monolayer Sb₂Te₃ on Ag(111)", "channel": "Sb₂Te₃", "contact": "Ag", "contact_structure": "fcc", "contact_face": "(111)", "method": "One unstrained sheet on a slab of the contact, relaxed in r²SCAN+rVV10 by our DFT code, with 0.1 eV of Gaussian smearing, from a structure that the learned potential PET-MAD had chosen and relaxed. The free sheet's HSE06 band edges, with spin–orbit shifts from r²SCAN in VASP, are placed by the electrostatic potential at the sheet's innermost atoms. The values are the cells' weighted mean.", "check_against_measurements": {"summary": "Against published spectra of 18 monolayers on clean conductors (such as those of Bruix et al.), hole barriers were 0.20 eV off (root mean square, and 0.64 at worst), and the change from one channel to another 0.13 eV off, while three monolayer transistors' electron barriers (Xing et al. and Liu et al.) were 0.16 to 0.63 eV under the calculated ones. The change from one contact to another is much less sure: in those spectra it was 0.23 eV off, no better than predicting no change (0.20), and in devices, mostly of thicker flakes that were calculated as one sheet, it was 0.34 eV off against 0.42, a gain that rests on one laboratory's series, with only 5 of 14 large calculated changes measured at half their size or more. One more measured contact gave no result, as its relaxation didn't settle. A later comparison, with one spectrum each of MoSSe, WSSe, PtTe₂, phosphorene, arsenene and PbI₂ (such as that of Sakano et al.), was worse: their hole barriers were 0.38 eV off (0.73 for phosphorene), and a change of channel 0.41 eV, against 0.73 for predicting none. Beyond those, only the dichalcogenides of Mo and W, PtSe₂, InSe and GaSe were compared. The other properties, the metallic compounds and most of the other contacts weren't.", "properties": {"electron barrier": {"bar": "missed, with an error of 0.23 eV in a change of contact in spectra, against 0.20 for predicting no change, though it met the bar in devices and, over all the spectra, for a change of channel", "least_change_taken_as_resolved": "0.45 eV"}, "hole barrier": {"bar": "missed, with an error of 0.23 eV in a change of contact in spectra, against 0.20 for predicting no change, though it met the bar in devices and, over all the spectra, for a change of channel", "least_change_taken_as_resolved": "0.45 eV"}}, "failed": {"a barrier's change between two contacts, against spectra": "an error in a change of 0.23 eV, against a bar of 0.40 and 0.20 for predicting no change, though it beat that against devices"}}, "limits": "This is an ideal, clean and static contact to an undoped sheet, unlike a metal that is evaporated straight onto one. The free sheet's edges are moved rigidly, which leaves out the contact's screening of the gap and the mixing of their states. Barriers read from transistors can be far lower. Only pure Fe, Co and Ni have spin, and no charge density wave is looked for, though a contact's free top layer can relax into one. The sheet can shift one thin slab's work function by up to about 0.3 eV.", "caution": "Some of these results are doubtful; see the notes after them.", "definitions": "The electron barrier is the sheet's conduction edge less the Fermi level, and the hole barrier the Fermi level less its valence edge. The spacing is between the two facing planes of atoms. The work of separation parts the two without letting either relax.", "free_sheet": {"structure": "quintuple layer", "lattice_A": [4.263, 4.263], "ionisation_energy_eV": 5.16, "electron_affinity_eV": 4.426}, "values": {"electron_barrier_eV": -0.287, "hole_barrier_eV": 1.021, "work_function_of_slab_underside_eV": 4.601, "vacuum_level_change_on_adding_sheet_eV": -0.355, "rigid_work_of_separation_J_per_m2": 0.833, "spacing_between_outer_planes_A": 2.638}, "cells": [{"contact_thickness": "4 planes", "contact_strains": [-0.014, -0.014], "area_A2": 62.96, "weight": 0.5, "values": {"electron_barrier_eV": -0.295, "hole_barrier_eV": 1.029, "work_function_of_slab_underside_eV": 4.612, "vacuum_level_change_on_adding_sheet_eV": -0.374, "rigid_work_of_separation_J_per_m2": 0.819, "spacing_between_outer_planes_A": 2.641}, "largest_force_eV_per_A": 0.011, "structure_from_learned_potential": {"cell_A": [[8.527, 0.0, 0.0], [-4.263, 7.384, 0.0], [0.0, 0.0, 31.345]], "symbols": ["Sb", "Sb", "Te", "Te", "Te", "Sb", "Sb", "Te", "Te", "Te", "Sb", "Sb", "Te", "Te", "Te", "Sb", "Sb", "Te", "Te", "Te", "Ag", "Ag", "Ag", "Ag", "Ag", "Ag", "Ag", "Ag", "Ag", "Ag", "Ag", "Ag", "Ag", "Ag", "Ag", "Ag", "Ag", "Ag", "Ag", "Ag", "Ag", "Ag", "Ag", "Ag", "Ag", "Ag", "Ag", "Ag", "Ag", "Ag", "Ag", "Ag", "Ag", "Ag", "Ag", "Ag"], "positions_A": [[5.062, 1.259, 18.673], [5.038, 3.717, 22.631], [7.175, 2.487, 20.63], [5.038, 1.254, 24.299], [5.058, 3.707, 16.809], [2.919, 4.947, 18.553], [2.91, 7.402, 22.631], [5.042, 6.177, 20.54], [2.911, 4.95, 24.345], [2.912, 7.422, 16.806], [9.292, 1.26, 18.664], [9.31, 3.716, 22.638], [11.439, 2.491, 20.534], [9.31, 1.251, 24.302], [9.304, 3.711, 16.809], [7.178, 4.925, 18.665], [7.175, 7.409, 22.576], [9.311, 6.176, 20.541], [7.173, 4.954, 24.299], [7.181, 7.409, 16.97], [5.671, 0.002, 14.22], [4.253, 2.457, 14.217], [2.84, 0.004, 14.168], [2.841, 4.928, 14.227], [1.427, 2.456, 14.207], [0.012, 0.001, 14.207], [-0.006, 4.938, 14.212], [7.104, 2.465, 14.236], [5.686, 4.939, 14.208], [2.842, 6.564, 11.821], [5.684, 1.641, 11.821], [0.0, 6.564, 11.821], [4.263, 4.102, 11.821], [2.842, 1.641, 11.821], [-2.842, 6.564, 11.821], [1.421, 4.102, 11.821], [0.0, 1.641, 11.821], [-1.421, 4.102, 11.821], [4.263, 5.743, 9.418], [7.106, 0.82, 9.418], [1.421, 5.743, 9.418], [5.684, 3.282, 9.418], [4.263, 0.82, 9.418], [-1.421, 5.743, 9.418], [2.842, 3.282, 9.418], [1.421, 0.82, 9.418], [0.0, 3.282, 9.418], [-2.842, 4.923, 7.0], [0.0, 0.0, 7.0], [2.842, 4.923, 7.0], [-1.421, 2.461, 7.0], [5.684, 0.0, 7.0], [0.0, 4.923, 7.0], [4.263, 2.461, 7.0], [2.842, 0.0, 7.0], [1.421, 2.461, 7.0]]}, "structure_after_dft": {"cell_A": [[8.527, 0.0, 0.0], [-4.263, 7.384, 0.0], [0.0, 0.0, 31.345]], "symbols": ["Sb", "Sb", "Te", "Te", "Te", "Sb", "Sb", "Te", "Te", "Te", "Sb", "Sb", "Te", "Te", "Te", "Sb", "Sb", "Te", "Te", "Te", "Ag", "Ag", "Ag", "Ag", "Ag", "Ag", "Ag", "Ag", "Ag", "Ag", "Ag", "Ag", "Ag", "Ag", "Ag", "Ag", "Ag", "Ag", "Ag", "Ag", "Ag", "Ag", "Ag", "Ag", "Ag", "Ag", "Ag", "Ag", "Ag", "Ag", "Ag", "Ag", "Ag", "Ag", "Ag", "Ag"], "positions_A": [[5.044, 1.255, 18.646], [5.045, 3.711, 22.581], [7.172, 2.484, 20.602], [5.033, 1.249, 24.248], [5.043, 3.707, 16.768], [2.91, 4.946, 18.472], [2.908, 7.412, 22.583], [5.034, 6.173, 20.531], [2.91, 4.946, 24.268], [2.902, 7.412, 16.766], [9.296, 1.254, 18.629], [9.299, 3.711, 22.593], [11.434, 2.491, 20.532], [9.311, 1.248, 24.251], [9.3, 3.714, 16.766], [7.169, 4.938, 18.633], [7.174, 7.407, 22.513], [9.309, 6.171, 20.535], [7.171, 4.954, 24.249], [7.172, 7.406, 16.937], [5.679, -0.001, 14.174], [4.26, 2.457, 14.173], [2.846, 0.002, 14.14], [2.844, 4.924, 14.18], [1.43, 2.455, 14.169], [0.013, -0.001, 14.165], [-0.001, 4.933, 14.17], [7.108, 2.463, 14.177], [5.69, 4.934, 14.167], [2.842, 6.564, 11.813], [5.684, 1.641, 11.813], [0.0, 6.564, 11.813], [4.263, 4.102, 11.813], [2.842, 1.641, 11.813], [-2.842, 6.564, 11.813], [1.421, 4.102, 11.813], [0.0, 1.641, 11.813], [-1.421, 4.102, 11.813], [4.263, 5.743, 9.46], [7.106, 0.82, 9.46], [1.421, 5.743, 9.46], [5.684, 3.282, 9.46], [4.263, 0.82, 9.46], [-1.421, 5.743, 9.46], [2.842, 3.282, 9.46], [1.421, 0.82, 9.46], [0.0, 3.282, 9.46], [-2.842, 4.923, 7.085], [0.0, 0.0, 7.085], [2.842, 4.923, 7.085], [-1.421, 2.461, 7.085], [5.684, 0.0, 7.085], [0.0, 4.923, 7.085], [4.263, 2.461, 7.085], [2.842, 0.0, 7.085], [1.421, 2.461, 7.085]]}}, {"contact_thickness": "5 planes", "contact_strains": [-0.014, -0.014], "area_A2": 62.96, "weight": 0.5, "values": {"electron_barrier_eV": -0.279, "hole_barrier_eV": 1.013, "work_function_of_slab_underside_eV": 4.59, "vacuum_level_change_on_adding_sheet_eV": -0.337, "rigid_work_of_separation_J_per_m2": 0.846, "spacing_between_outer_planes_A": 2.635}, "largest_force_eV_per_A": 0.017, "structure_from_learned_potential": {"cell_A": [[8.527, 0.0, 0.0], [-4.263, 7.384, 0.0], [0.0, 0.0, 33.766]], "symbols": ["Sb", "Sb", "Te", "Te", "Te", "Sb", "Sb", "Te", "Te", "Te", "Sb", "Sb", "Te", "Te", "Te", "Sb", "Sb", "Te", "Te", "Te", "Ag", "Ag", "Ag", "Ag", "Ag", "Ag", "Ag", "Ag", "Ag", "Ag", "Ag", "Ag", "Ag", "Ag", "Ag", "Ag", "Ag", "Ag", "Ag", "Ag", "Ag", "Ag", "Ag", "Ag", "Ag", "Ag", "Ag", "Ag", "Ag", "Ag", "Ag", "Ag", "Ag", "Ag", "Ag", "Ag", "Ag", "Ag", "Ag", "Ag", "Ag", "Ag", "Ag", "Ag", "Ag"], "positions_A": [[-0.623, 1.18, 21.082], [-0.647, 3.636, 25.055], [1.49, 2.406, 23.049], [-0.647, 1.171, 26.716], [-0.623, 3.626, 19.214], [-2.765, 4.861, 20.959], [-2.772, 7.319, 25.051], [-0.643, 6.097, 22.954], [-2.776, 4.868, 26.766], [-2.771, 7.339, 19.219], [3.608, 1.181, 21.082], [3.626, 3.634, 25.047], [5.754, 2.41, 22.95], [3.63, 1.171, 26.711], [3.616, 3.632, 19.223], [1.493, 4.844, 21.084], [1.493, 7.325, 24.982], [3.629, 6.095, 22.948], [1.492, 4.874, 26.712], [1.494, 7.327, 19.387], [5.683, 0.002, 16.58], [4.27, 2.452, 16.611], [2.854, 0.0, 16.612], [2.838, 4.935, 16.636], [1.418, 2.464, 16.649], [-0.013, 0.0, 16.635], [0.002, 4.938, 16.626], [7.094, 2.454, 16.62], [5.684, 4.925, 16.642], [2.842, 6.564, 14.23], [5.684, 1.641, 14.23], [0.0, 6.564, 14.23], [4.263, 4.102, 14.23], [2.842, 1.641, 14.23], [-2.842, 6.564, 14.23], [1.421, 4.102, 14.23], [0.0, 1.641, 14.23], [-1.421, 4.102, 14.23], [4.263, 5.743, 11.826], [7.106, 0.82, 11.826], [1.421, 5.743, 11.826], [5.684, 3.282, 11.826], [4.263, 0.82, 11.826], [-1.421, 5.743, 11.826], [2.842, 3.282, 11.826], [1.421, 0.82, 11.826], [0.0, 3.282, 11.826], [-2.842, 4.923, 9.417], [0.0, 0.0, 9.417], [2.842, 4.923, 9.417], [-1.421, 2.461, 9.417], [5.684, 0.0, 9.417], [0.0, 4.923, 9.417], [4.263, 2.461, 9.417], [2.842, 0.0, 9.417], [1.421, 2.461, 9.417], [-1.421, 4.102, 7.0], [-2.842, 6.564, 7.0], [4.263, 4.102, 7.0], [0.0, 1.641, 7.0], [2.842, 6.564, 7.0], [1.421, 4.102, 7.0], [5.684, 1.641, 7.0], [0.0, 6.564, 7.0], [2.842, 1.641, 7.0]]}, "structure_after_dft": {"cell_A": [[8.527, 0.0, 0.0], [-4.263, 7.384, 0.0], [0.0, 0.0, 33.766]], "symbols": ["Sb", "Sb", "Te", "Te", "Te", "Sb", "Sb", "Te", "Te", "Te", "Sb", "Sb", "Te", "Te", "Te", "Sb", "Sb", "Te", "Te", "Te", "Ag", "Ag", "Ag", "Ag", "Ag", "Ag", "Ag", "Ag", "Ag", "Ag", "Ag", "Ag", "Ag", "Ag", "Ag", "Ag", "Ag", "Ag", "Ag", "Ag", "Ag", "Ag", "Ag", "Ag", "Ag", "Ag", "Ag", "Ag", "Ag", "Ag", "Ag", "Ag", "Ag", "Ag", "Ag", "Ag", "Ag", "Ag", "Ag", "Ag", "Ag", "Ag", "Ag", "Ag", "Ag"], "positions_A": [[-0.641, 1.184, 21.05], [-0.637, 3.635, 24.999], [1.488, 2.409, 23.025], [-0.655, 1.172, 26.683], [-0.635, 3.635, 19.167], [-2.773, 4.868, 20.864], [-2.776, 7.337, 25.015], [-0.651, 6.098, 22.958], [-2.775, 4.87, 26.701], [-2.783, 7.338, 19.168], [3.612, 1.182, 21.034], [3.614, 3.636, 25.011], [5.75, 2.417, 22.955], [3.631, 1.172, 26.686], [3.609, 3.643, 19.17], [1.484, 4.865, 21.055], [1.49, 7.33, 24.923], [3.627, 6.097, 22.958], [1.488, 4.882, 26.68], [1.488, 7.331, 19.347], [5.689, -0.003, 16.548], [4.275, 2.448, 16.575], [2.859, -0.004, 16.575], [2.842, 4.93, 16.585], [1.424, 2.459, 16.586], [-0.007, -0.004, 16.584], [0.006, 4.932, 16.581], [7.1, 2.45, 16.579], [5.687, 4.921, 16.589], [2.842, 6.564, 14.201], [5.684, 1.641, 14.201], [0.0, 6.564, 14.201], [4.263, 4.102, 14.201], [2.842, 1.641, 14.201], [-2.842, 6.564, 14.201], [1.421, 4.102, 14.201], [0.0, 1.641, 14.201], [-1.421, 4.102, 14.201], [4.263, 5.743, 11.839], [7.106, 0.82, 11.839], [1.421, 5.743, 11.839], [5.684, 3.282, 11.839], [4.263, 0.82, 11.839], [-1.421, 5.743, 11.839], [2.842, 3.282, 11.839], [1.421, 0.82, 11.839], [0.0, 3.282, 11.839], [-2.842, 4.923, 9.474], [0.0, 0.0, 9.474], [2.842, 4.923, 9.474], [-1.421, 2.461, 9.474], [5.684, 0.0, 9.474], [0.0, 4.923, 9.474], [4.263, 2.461, 9.474], [2.842, 0.0, 9.474], [1.421, 2.461, 9.474], [-1.421, 4.102, 7.08], [-2.842, 6.564, 7.08], [4.263, 4.102, 7.08], [0.0, 1.641, 7.08], [2.842, 6.564, 7.08], [1.421, 4.102, 7.08], [5.684, 1.641, 7.08], [0.0, 6.564, 7.08], [2.842, 1.641, 7.08]]}}], "notes_on_the_results": {"notes": ["in the slab's own method the sheet's conduction edge lies at −0.06 eV from the Fermi level, so with 0.1 eV of smearing electrons enter that band and hold the Fermi level there; the electron barrier uses HSE06's edge with its spin–orbit shift, which lies at −0.23 eV from that one", "a negative electron barrier means that there is none, and its size is overstated, by up to 0.23 eV, since in the slab's own method, which has no spin–orbit coupling, that band begins to fill so much later", "some of the sheet's atoms lie about a bond's length from the contact's, so mixed states may lie in its gap"]}, "run_times": ["starting structure from the learned potential PET-MAD, 2 runs (56 to 65 atoms): 32 to 40 s each on 16 vCPUs (AMD EPYC).", "r²SCAN+rVV10 relaxation in our DFT code, 2 runs (56 to 65 atoms): 394 to 463 s each on 16 vCPUs (AMD EPYC).", "r²SCAN+rVV10 single point in our DFT code, 2 runs (56 to 65 atoms): 262 to 298 s each on 16 vCPUs (AMD EPYC).", "r²SCAN+rVV10 single points on the whole and its two parts in our DFT code, 2 runs (56 to 65 atoms): 132 to 278 s each on 16 vCPUs (AMD EPYC)."]}